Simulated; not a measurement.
{"formula": "Tl3PS4", "space_group": "Pnma", "property": "band gap under pressure", "method": {"name": "r²SCAN+rVV10, from cells of slightly less and more volume with the shape and atoms relaxed, at 0 K", "program": "dft", "known_error": "In our tests of r²SCAN on nine mostly stiff crystals without moments, the gap's dE/d ln V was on average 1.0 eV from the measured one and its dE/dP 7 meV per GPa, though a soft crystal's error per GPa can be many times that."}, "notes": ["The slopes leave out spin–orbit coupling, which can change them.", "The remaining notes are on the crystal's structure and ground state.", "The gap in r²SCAN+rVV10 is typically 20 to 30% too narrow, by our tests.", "With spin–orbit coupling a gap in r²SCAN+rVV10 is usually too narrow, so it needn't be nearer the real one than the gap without."], "caution": "The crystal's structure or ground state is in some doubt; see the notes after the results.", "values": {"gap_slope_with_pressure_meV_per_GPa": -165, "gap_slope_with_log_volume_eV": 3.85, "least_direct_gap_slope_with_log_volume_eV": 4.09, "hydrostatic_bulk_modulus_GPa": 23.3}, "structure": {"cell": {"a": 8.758, "b": 10.754, "c": 8.992}, "sites": [["Tl", "4c", 0.1172, 0.25, 0.1114], ["Tl", "8d", 0.0571, 0.5474, 0.3029], ["P", "4c", 0.2222, 0.25, 0.5284], ["S", "4c", 0.0068, 0.25, 0.4396], ["S", "4c", 0.2003, 0.25, 0.7576], ["S", "8d", 0.161, 0.5939, 0.9659]], "relaxed_in": "r²SCAN+rVV10", "starting_structure": "a measured one from the Crystallography Open Database"}, "ground_state": {"method": "r²SCAN+rVV10", "program": "dft", "energy_above_hull_meV_per_atom": 0, "band_gap_eV": 2.2, "band_gap_with_spin_orbit_eV": 2.03, "magnetic_order": "none"}, "notes_on_the_results": {"notes": ["With 2% less and more volume (steps of 0.02 in ln V), and the shape and atoms relaxed, the pressure changes by +0.50 and −0.44 GPa, which is a bulk modulus of 23.3 GPa. Each 1% of volume changes a by 0.35%, b by 0.38% and c by 0.28%.", "The r²SCAN+rVV10 gap changes by −78 meV when squeezed and by +76 meV when stretched, so dE/d ln V is 3.85 eV and dE/dP is −165.1 meV per GPa.", "The least direct gap changes by −82 meV when squeezed and by +81 meV when stretched, so its dE/d ln V is 4.09 eV and its dE/dP is −175.2 meV per GPa.", "The remaining notes are on the crystal's structure and ground state.", "The ground state's band edges weren't searched for again with spin–orbit coupling, so its gap with that may be too wide."]}, "run_times": {"this_property": ["r²SCAN+rVV10 relaxation in a fixed cell, 6 runs (32 atoms, 54 k-points): from 15 s (1 step) to 52 s (6 steps) on 16 vCPUs, summing to 3.5 min.", "r²SCAN+rVV10 single point with band energies, 3 runs (32 atoms, 3×3×3 k-mesh): from 10 s (bands at 22 k-points) to 32 s (bands at 46 k-points) on 16 vCPUs, summing to 61 s.", "Together these used 71 vCPU-minutes."]}}